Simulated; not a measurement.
{"formula": "Ni5O8", "space_group": "C2/m", "property": "shifts of the vibrations at Γ with pressure", "method": {"name": "harmonic modes at Γ, from force constants by displacements in r²SCAN+U, in cells with 2% less and more volume, with the shape and atoms relaxed, in the same magnetic order", "program": "The DFT code, with our own scripts for the modes and their slopes", "known_error": "We haven't tested a magnet's slopes against measurement, but in 14 insulators without moments, half of 62 measured slopes, all under 10 cm⁻¹ per GPa, were met within 0.4."}, "notes": ["A Grüneisen parameter is −d ln ν/d ln V, and a slope is that times the frequency over the bulk modulus, both at zero pressure and 0 K.", "Polar modes are taken at their transverse frequencies.", "In our tests, two codes' Grüneisen parameters differed by up to 0.15 for lines above 170 cm⁻¹, and mostly by up to 0.4 for those from 90 to 150, and none under 90 was compared.", "The cell's angles change too, so the axes' changes needn't add up to the volume's.", "The remaining notes are on the crystal's structure and ground state.", "In our tests on oxides of divalent Mn or Ni, the gap in r²SCAN with a U was mostly too narrow, by up to 1.8 eV.", "r²SCAN+U can choose the wrong magnetic order, or give one to a crystal that really has none."], "structure": {"cell": {"a": 9.289, "b": 5.593, "c": 4.775, "beta": 97.27}, "sites": [["Ni", "2a", 0, 0, 0], ["Ni", "4h", 0, 0.252, 0.5], ["Ni", "4i", 0.2908, 0, 0.9365], ["O", "4i", 0.1033, 0, 0.3541], ["O", "4i", 0.3897, 0, 0.6068], ["O", "8j", 0.1165, 0.2285, 0.8512]], "relaxed_in": "r²SCAN+U (U = 2.4 eV on Ni)", "starting_structure": "a guess, made by putting other elements into another crystal's structure, and relaxing or resizing it with learned potentials"}, "values": {"highest_mode_slope_cm-1_per_GPa": 3.6, "highest_mode_gruneisen_parameter": 0.82, "least_gruneisen_parameter_of_modes_from_50_cm-1": 0.37, "modes": [{"frequency_cm-1": 188, "symmetry": "Ag", "allowed_in": "Raman", "gruneisen_parameter": 0.91, "slope_cm-1_per_GPa": 1.1, "kinetic_energy_and_motion": "Ni 89%"}, {"frequency_cm-1": 208, "symmetry": "Ag", "allowed_in": "Raman", "gruneisen_parameter": 1.54, "slope_cm-1_per_GPa": 2.0, "kinetic_energy_and_motion": "Ni 97%"}, {"frequency_cm-1": 213, "symmetry": "Bu", "allowed_in": "infrared", "gruneisen_parameter": 0.55, "slope_cm-1_per_GPa": 0.7, "kinetic_energy_and_motion": "Ni 78%, O 22%"}, {"frequency_cm-1": 215, "symmetry": "Au", "allowed_in": "infrared", "gruneisen_parameter": 0.99, "slope_cm-1_per_GPa": 1.4, "kinetic_energy_and_motion": "Ni 87%"}, {"frequency_cm-1": 235, "symmetry": "Bg", "allowed_in": "Raman", "gruneisen_parameter": 0.37, "slope_cm-1_per_GPa": 0.6, "kinetic_energy_and_motion": "Ni 80%, O 20%"}, {"frequency_cm-1": 242, "symmetry": "Bu", "allowed_in": "infrared", "gruneisen_parameter": 1.18, "slope_cm-1_per_GPa": 1.8, "kinetic_energy_and_motion": "Ni 80%, O 20%"}, {"frequency_cm-1": 286, "symmetry": "Bg", "allowed_in": "Raman", "gruneisen_parameter": 1.19, "slope_cm-1_per_GPa": 2.1, "kinetic_energy_and_motion": "Ni 63%, O 37%"}, {"frequency_cm-1": 294, "symmetry": "Bu", "allowed_in": "infrared", "gruneisen_parameter": 1.67, "slope_cm-1_per_GPa": 3.1, "kinetic_energy_and_motion": "Ni 74%, O 26%"}, {"frequency_cm-1": 322, "symmetry": "Au", "allowed_in": "infrared", "gruneisen_parameter": 0.51, "slope_cm-1_per_GPa": 1.1, "kinetic_energy_and_motion": "Ni 78%, O 22%"}, {"frequency_cm-1": 331, "symmetry": "Bg", "allowed_in": "Raman", "gruneisen_parameter": 1.03, "slope_cm-1_per_GPa": 2.2, "kinetic_energy_and_motion": "Ni 84%, O 16%"}, {"frequency_cm-1": 334, "symmetry": "Ag", "allowed_in": "Raman", "gruneisen_parameter": 1.07, "slope_cm-1_per_GPa": 2.2, "kinetic_energy_and_motion": "O 87%"}, {"frequency_cm-1": 369, "symmetry": "Bu", "allowed_in": "infrared", "gruneisen_parameter": 0.92, "slope_cm-1_per_GPa": 2.1, "kinetic_energy_and_motion": "O 60%, Ni 40%"}, {"frequency_cm-1": 386, "symmetry": "Bg", "allowed_in": "Raman", "gruneisen_parameter": 0.77, "slope_cm-1_per_GPa": 1.9, "kinetic_energy_and_motion": "O 72%, Ni 28%"}, {"frequency_cm-1": 425, "symmetry": "Ag", "allowed_in": "Raman", "gruneisen_parameter": 0.59, "slope_cm-1_per_GPa": 1.6, "kinetic_energy_and_motion": "Ni 70%, O 30%"}, {"frequency_cm-1": 427, "symmetry": "Au", "allowed_in": "infrared", "gruneisen_parameter": 1.33, "slope_cm-1_per_GPa": 3.6, "kinetic_energy_and_motion": "O 93%"}, {"frequency_cm-1": 433, "symmetry": "Bu", "allowed_in": "infrared", "gruneisen_parameter": 0.66, "slope_cm-1_per_GPa": 1.8, "kinetic_energy_and_motion": "Ni 59%, O 41%"}, {"frequency_cm-1": 470, "symmetry": "Ag", "allowed_in": "Raman", "gruneisen_parameter": 0.81, "slope_cm-1_per_GPa": 2.4, "kinetic_energy_and_motion": "O 98%"}, {"frequency_cm-1": 479, "symmetry": "Bu", "allowed_in": "infrared", "gruneisen_parameter": 0.83, "slope_cm-1_per_GPa": 2.5, "kinetic_energy_and_motion": "O 80%, Ni 20%"}, {"frequency_cm-1": 483, "symmetry": "Bg", "allowed_in": "Raman", "gruneisen_parameter": 0.45, "slope_cm-1_per_GPa": 1.4, "kinetic_energy_and_motion": "O 94%; stretches Ni–O"}, {"frequency_cm-1": 521, "symmetry": "Ag", "allowed_in": "Raman", "gruneisen_parameter": 0.64, "slope_cm-1_per_GPa": 2.1, "kinetic_energy_and_motion": "O 93%; stretches Ni–O"}, {"frequency_cm-1": 532, "symmetry": "Au", "allowed_in": "infrared", "gruneisen_parameter": 0.91, "slope_cm-1_per_GPa": 3.1, "kinetic_energy_and_motion": "O 95%; stretches Ni–O"}, {"frequency_cm-1": 533, "symmetry": "Bu", "allowed_in": "infrared", "gruneisen_parameter": 0.46, "slope_cm-1_per_GPa": 1.6, "kinetic_energy_and_motion": "O 83%, Ni 17%"}, {"frequency_cm-1": 533, "symmetry": "Bg", "allowed_in": "Raman", "gruneisen_parameter": 1.39, "slope_cm-1_per_GPa": 4.7, "kinetic_energy_and_motion": "O 89%; stretches Ni–O"}, {"frequency_cm-1": 573, "symmetry": "Au", "allowed_in": "infrared", "gruneisen_parameter": 0.92, "slope_cm-1_per_GPa": 3.3, "kinetic_energy_and_motion": "O 91%; stretches Ni–O"}, {"frequency_cm-1": 577, "symmetry": "Ag", "allowed_in": "Raman", "gruneisen_parameter": 0.74, "slope_cm-1_per_GPa": 2.7, "kinetic_energy_and_motion": "O 88%; stretches Ni–O"}, {"frequency_cm-1": 580, "symmetry": "Bg", "allowed_in": "Raman", "gruneisen_parameter": 0.94, "slope_cm-1_per_GPa": 3.5, "kinetic_energy_and_motion": "O 82%, Ni 18%; stretches Ni–O"}, {"frequency_cm-1": 582, "symmetry": "Bu", "allowed_in": "infrared", "gruneisen_parameter": 1.36, "slope_cm-1_per_GPa": 5.0, "kinetic_energy_and_motion": "O 78%, Ni 22%; stretches Ni–O"}, {"frequency_cm-1": 601, "symmetry": "Ag", "allowed_in": "Raman", "gruneisen_parameter": 0.59, "slope_cm-1_per_GPa": 2.2, "kinetic_energy_and_motion": "O 99%; stretches Ni–O"}, {"frequency_cm-1": 612, "symmetry": "Au", "allowed_in": "infrared", "gruneisen_parameter": 1.05, "slope_cm-1_per_GPa": 4.1, "kinetic_energy_and_motion": "O 82%, Ni 18%; stretches Ni–O"}, {"frequency_cm-1": 618, "symmetry": "Bg", "allowed_in": "Raman", "gruneisen_parameter": 1.41, "slope_cm-1_per_GPa": 5.5, "kinetic_energy_and_motion": "O 91%; stretches Ni–O"}, {"frequency_cm-1": 628, "symmetry": "Au", "allowed_in": "infrared", "gruneisen_parameter": 1.1, "slope_cm-1_per_GPa": 4.4, "kinetic_energy_and_motion": "O 73%, Ni 27%; stretches Ni–O"}, {"frequency_cm-1": 642, "symmetry": "Bu", "allowed_in": "infrared", "gruneisen_parameter": 1.18, "slope_cm-1_per_GPa": 4.8, "kinetic_energy_and_motion": "O 85%, Ni 15%; stretches Ni–O"}, {"frequency_cm-1": 654, "symmetry": "Ag", "allowed_in": "Raman", "gruneisen_parameter": 0.95, "slope_cm-1_per_GPa": 3.9, "kinetic_energy_and_motion": "O 98%; stretches Ni–O"}, {"frequency_cm-1": 657, "symmetry": "Bu", "allowed_in": "infrared", "gruneisen_parameter": 0.67, "slope_cm-1_per_GPa": 2.8, "kinetic_energy_and_motion": "O 71%, Ni 29%; stretches Ni–O"}, {"frequency_cm-1": 688, "symmetry": "Ag", "allowed_in": "Raman", "gruneisen_parameter": 1.11, "slope_cm-1_per_GPa": 4.8, "kinetic_energy_and_motion": "O 93%; stretches Ni–O"}, {"frequency_cm-1": 693, "symmetry": "Bu", "allowed_in": "infrared", "gruneisen_parameter": 0.82, "slope_cm-1_per_GPa": 3.6, "kinetic_energy_and_motion": "O 73%, Ni 27%; stretches Ni–O"}], "bulk_modulus_GPa": 158, "percent_change_of_axes_for_1_percent_of_volume": {"a": 0.61, "b": 0.2, "c": 0.26}}, "ground_state": {"method": "r²SCAN+U", "program": "dft", "energy_above_hull_meV_per_atom": 83, "magnetic_order": "antiferromagnetic"}, "notes_on_the_results": {"notes": ["A separate calculation of its harmonic spectrum, by frozen waves, found no imaginary mode at its own wavevectors."]}, "run_times": {"this_property": ["r²SCAN+U relaxation in a fixed cell, 9 runs (13 atoms, 320 k-points, spin-polarised): from 15 s (1 step) to 83 s (4 steps) on 16 vCPUs, summing to 5.3 min.", "r²SCAN+U finite-difference Γ-point phonons with their ground state, 3 runs (13 atoms, 192 k-points, spin-polarised): 6.5 to 24 min each on 16 vCPUs, summing to 46 min.", "Together these used 14 vCPU-hours."]}}